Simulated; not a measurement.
{"material": "ZrAl₃ on InGaAs₂(110)", "family": "metallic compounds on III–V and II–VI semiconductors", "design": {"semiconductor": "InGaAs2", "face": "(110)", "contact": "ZrAl3"}, "name": "ZrAl₃ on InGaAs₂(110)", "semiconductor": "InGaAs2", "semiconductor_face": "(110)", "contact": "ZrAl3", "contact_structure": "relaxed from COD 2100751", "contact_space_group": "I4/mmm", "spin": "none, so any magnetic order is left out", "terminating_element": null, "segregated_element": null, "method": "Periodic cells of alternating semiconductor and contact, each with two interfaces and its own orientation of the contact, which takes the strain. The learned potential PET-MAD chose each cell's endings and arrangement. Our DFT code then relaxed all but the semiconductor's middle in r²SCAN (PAW, 480 eV). A barrier joins r²SCAN's Fermi level to the bulk's HSE06 band edges through the electrostatic potential in that middle, with spin–orbit coupling in the valence edge. It and the interface energy are means of the cell's two interfaces. The interface energy is against the bulk semiconductor and the strained contact, whose strain energy is the learned potential's, at the chemical potentials given, and against the pure element for any added atoms. A relaxation has settled once its forces are under 0.12 eV/Å and the next step promises under 0.03 eV, or once they are under 0.35 eV/Å and two steps have gained under 0.03 eV.", "check_against_measurements": {"summary": "This method failed its comparison with measurements on such contacts. Against 47 published barriers of cleanly laid contacts on III–V crystals, nearly all pure metals and two on an antimony-covered face, it was 0.30 eV off (root mean square), and 0.19 eV too low on average. The difference between two contacts on one crystal was 0.22 eV off, which is worse than the 0.17 eV of predicting none, though the difference between two semiconductors under one metal did beat that. These compounds, the ordered alloys and interface energies are unchecked. So these values are this method's, and aren't known to be a real contact's.", "properties": {}}, "notes": ["arsenic's chemical potential is against its layers as r²SCAN relaxed them, which lie much further apart than in grey arsenic", "every interface is clean and at 0 K; the search lets the outer 3 to 4 Å of each crystal mix, which for a reactive metal can take up most or all of the contact, as that may be only 11 Å thick", "the search is short and can miss the lowest arrangement, and the barriers have no image lowering or band bending", "the k-mesh is shifted to leave out the zone's centre, so states at a band's very edge aren't sampled; a negative barrier means that the Fermi level lies in the band, and its size is rough", "VASP supplied the band edges' small steps from the k-mesh to the true extrema, and the spin–orbit shift", "InGaAs₂ is an ordered crystal, which stands for the alloy with equal parts"], "caution": "Some of these results are doubtful; see the notes after them.", "electron_barrier_eV": -0.1, "hole_barrier_eV": 0.62, "hse06_band_gap_eV": 0.52, "interface_energy_J_per_m2": 0.9, "values_are": "means over the cells", "cells_without_a_result": 0, "barrier_standard_error_eV": 0.15, "barrier_standard_error_is": "from the difference between a cell's two interfaces", "chemical_potentials_against_the_elements_eV": {"In": -0.53, "Ga": -0.53, "As": -0.26, "Zr": -1.06, "Al": -0.35}, "cells": [{"contact_face": "(001)", "contact_strains_percent": [3.8, -1.4], "area_angstrom2": 98.4, "formula": "Al77As48Ga23In21Zr30", "electron_barrier_eV": -0.12, "hole_barrier_eV": 0.64, "interface_energy_J_per_m2": 0.87, "rough_electron_barriers_at_the_semiconductors_upper_and_lower_faces_from_the_field_in_its_middle_eV": [0.11, -0.34], "k_mesh": [4, 2, 1], "largest_force_eV_per_angstrom": 0.1, "relaxation_settled": true, "thickest_mixed_layer_angstrom": 0.4, "contact_atoms": 107, "contact_atoms_over_3.6_angstrom_from_the_semiconductors": 76, "structure_from_the_learned_potential": {"lattice_angstrom": [[8.308, 0.0, 0.0], [0.0, 11.84, 0.0], [-1.299, 0.326, 42.887]], "species": ["Al", "Al", "Al", "Al", "Al", "Al", "Al", "Al", "Al", "Al", "Al", "Al", "Al", "Al", "Zr", "Al", "Zr", "Zr", "Zr", "Al", "Zr", "Zr", "Al", "Al", "As", "As", "As", "As", "Ga", "Ga", "Ga", "As", "Al", "As", "As", "As", "In", "In", "In", "As", "In", "Ga", "Ga", "Ga", "Ga", "As", "As", "As", "As", "As", "In", "As", "In", "As", "In", "As", "In", "Ga", "As", "Ga", "As", "Ga", "As", "Ga", "As", "As", "In", "As", "In", "As", "In", "As", "In", "Ga", "As", "Ga", "As", "Ga", "As", "Ga", "As", "As", "In", "As", "In", "As", "In", "As", "In", "Ga", "As", "Ga", "As", "Ga", "As", "Ga", "As", "As", "As", "As", "As", "In", "In", "In", "In", "Ga", "Ga", "As", "As", "Ga", "Ga", "In", "As", "As", "As", "As", "As", "Zr", "Zr", "Zr", "Zr", "Zr", "Zr", "Al", "Al", "Al", "Al", "Al", "Al", "Al", "Al", "Al", "Al", "Al", "Al", "Al", "Al", "Al", "Al", "Al", "Al", "Al", "Al", "Al", "Al", "Zr", "Zr", "Zr", "Zr", "Zr", "Zr", "Al", "Al", "Al", "Al", "Al", "Al", "Al", "Al", "Al", "Al", "Al", "Al", "Zr", "Zr", "Zr", "Zr", "Zr", "Zr", "Al", "Al", "Al", "Al", "Al", "Al", "Al", "Al", "Al", "Al", "Al", "Al", "Al", "Al", "Al", "Al", "Al", "Al", "Al", "Al", "Al", "Al", "Al", "Al", "Zr", "Zr", "Zr", "Zr", "Zr", "Zr"], "cartesian_positions_angstrom": [[3.365, 1.478, -15.763], [1.299, 11.3, -15.746], [1.318, 3.437, -15.769], [5.481, 3.441, -15.753], [3.423, 5.405, -15.737], [7.531, 1.482, -15.74], [5.47, 11.32, -15.716], [1.329, 7.412, -15.71], [7.562, 5.392, -15.718], [3.409, 9.345, -15.683], [5.494, 7.381, -15.688], [7.536, 9.344, -15.655], [1.304, 1.486, -13.8], [1.364, 5.381, -13.821], [3.337, 11.359, -13.744], [5.441, 1.462, -13.732], [7.538, 11.379, -13.704], [3.444, 3.425, -13.691], [3.42, 7.367, -13.663], [5.511, 5.384, -13.646], [7.602, 7.341, -13.623], [7.51, 3.411, -13.626], [5.463, 9.393, -13.448], [1.3, 9.393, -13.421], [1.344, 3.469, -11.94], [5.609, 7.503, -11.661], [3.228, 1.3, -11.604], [1.521, 7.392, -11.604], [3.624, 5.474, -11.536], [5.134, 11.399, -11.499], [7.911, 5.498, -11.459], [7.052, 1.353, -11.517], [0.957, 11.672, -11.419], [0.171, 10.478, -9.36], [4.308, 10.445, -9.343], [4.064, 4.529, -9.324], [6.354, 8.848, -9.427], [2.188, 8.832, -9.4], [6.157, 2.894, -9.394], [8.102, 4.646, -9.165], [1.898, 3.037, -9.292], [4.182, 11.816, -7.277], [0.024, 11.804, -7.269], [4.16, 5.919, -7.254], [8.266, 6.003, -7.161], [2.075, 1.34, -7.308], [2.1, 7.272, -7.29], [6.24, 1.333, -7.295], [6.224, 7.322, -7.292], [0.0, 10.478, -5.193], [6.231, 8.88, -5.193], [0.0, 4.557, -5.193], [6.231, 2.96, -5.193], [4.154, 10.478, -5.193], [2.077, 8.88, -5.193], [4.154, 4.557, -5.193], [2.077, 2.96, -5.193], [0.0, 0.0, -3.116], [6.231, 7.283, -3.116], [0.0, 5.92, -3.116], [6.231, 1.363, -3.116], [4.154, 0.0, -3.116], [2.077, 7.283, -3.116], [4.154, 5.92, -3.116], [2.077, 1.363, -3.116], [0.0, 10.478, -1.038], [6.231, 8.88, -1.038], [0.0, 4.557, -1.038], [6.231, 2.96, -1.038], [4.154, 10.478, -1.038], [2.077, 8.88, -1.038], [4.154, 4.557, -1.038], [2.077, 2.96, -1.038], [0.0, 0.0, 1.038], [6.231, 7.283, 1.038], [0.0, 5.92, 1.038], [6.231, 1.363, 1.038], [4.154, 0.0, 1.038], [2.077, 7.283, 1.038], [4.154, 5.92, 1.038], [2.077, 1.363, 1.038], [0.0, 10.478, 3.116], [6.231, 8.88, 3.116], [0.0, 4.557, 3.116], [6.231, 2.96, 3.116], [4.154, 10.478, 3.116], [2.077, 8.88, 3.116], [4.154, 4.557, 3.116], [2.077, 2.96, 3.116], [0.0, 0.0, 5.193], [6.231, 7.283, 5.193], [0.0, 5.92, 5.193], [6.231, 1.363, 5.193], [4.154, 0.0, 5.193], [2.077, 7.283, 5.193], [4.154, 5.92, 5.193], [2.077, 1.363, 5.193], [0.013, 4.389, 7.04], [4.167, 4.46, 7.216], [4.146, 10.516, 7.289], [8.285, 10.552, 7.34], [2.047, 8.919, 7.306], [6.24, 8.903, 7.307], [2.108, 2.854, 7.331], [6.223, 2.832, 7.375], [0.03, 5.888, 8.902], [4.177, 5.98, 9.117], [2.038, 7.243, 9.33], [6.319, 7.234, 9.335], [4.103, 11.752, 9.471], [8.299, 11.626, 9.616], [1.99, 1.69, 9.829], [6.13, 1.429, 9.838], [0.066, 4.015, 10.548], [4.21, 9.618, 10.836], [8.287, 9.687, 11.413], [4.215, 5.721, 11.656], [6.104, 3.704, 11.957], [2.061, 11.489, 11.96], [2.183, 7.819, 12.023], [6.177, 7.821, 12.03], [6.249, 11.501, 12.043], [2.266, 3.87, 12.08], [4.104, 1.713, 12.168], [0.056, 1.775, 12.327], [8.319, 5.779, 12.361], [4.169, 9.663, 13.241], [6.269, 1.799, 14.26], [2.086, 1.805, 14.276], [6.289, 5.701, 14.307], [0.025, 3.752, 14.301], [4.189, 3.757, 14.318], [2.044, 5.732, 14.34], [0.01, 11.667, 14.309], [0.013, 7.698, 14.323], [1.876, 9.689, 14.39], [4.181, 7.42, 14.367], [6.457, 9.684, 14.411], [4.181, 11.881, 14.382], [2.091, 3.762, 16.468], [2.092, 11.672, 16.478], [2.096, 7.694, 16.48], [6.26, 3.754, 16.461], [6.256, 11.676, 16.486], [6.254, 7.697, 16.48], [4.174, 1.803, 16.599], [4.173, 9.686, 16.556], [4.184, 5.707, 16.598], [0.023, 1.801, 16.569], [0.024, 9.69, 16.608], [0.016, 5.725, 16.595], [0.022, 3.756, 18.616], [0.019, 11.667, 18.616], [0.022, 7.703, 18.619], [4.174, 3.758, 18.63], [4.175, 11.65, 18.607], [4.174, 7.712, 18.606], [2.098, 5.728, 18.621], [2.094, 1.79, 18.62], [2.109, 9.683, 18.613], [6.255, 5.727, 18.622], [6.257, 1.79, 18.621], [6.244, 9.682, 18.612], [0.025, 5.736, 20.635], [0.025, 1.786, 20.635], [0.025, 9.682, 20.627], [4.181, 5.739, 20.629], [4.179, 1.783, 20.632], [4.18, 9.681, 20.637], [2.103, 3.762, 20.786], [2.101, 11.652, 20.771], [2.102, 7.71, 20.769], [6.254, 3.761, 20.79], [6.255, 11.652, 20.771], [6.257, 7.711, 20.771], [2.1, 5.748, 22.883], [2.098, 1.78, 22.882], [2.097, 9.68, 22.887], [6.255, 5.749, 22.885], [6.251, 1.778, 22.883], [6.255, 9.68, 22.889], [0.021, 3.765, 22.896], [0.02, 11.648, 22.9], [0.022, 7.71, 22.903], [4.175, 3.763, 22.888], [4.175, 11.646, 22.902], [4.177, 7.713, 22.903], [0.024, 5.745, 25.012], [0.017, 1.785, 24.987], [0.021, 9.679, 24.994], [4.181, 5.752, 24.988], [4.174, 1.78, 24.981], [4.177, 9.677, 25.005], [2.11, 3.769, 25.128], [2.098, 11.641, 25.167], [2.108, 7.717, 25.176], [6.244, 3.768, 25.128], [6.245, 11.64, 25.17], [6.257, 7.719, 25.184]]}, "structure_relaxed_in_r2scan": {"lattice_angstrom": [[8.308, 0.0, 0.0], [0.0, 11.84, 0.0], [-1.289, 0.327, 42.87]], "species": ["Al", "Al", "Al", "Al", "Al", "Al", "Al", "Al", "Al", "Al", "Al", "Al", "Al", "Al", "Zr", "Al", "Zr", "Zr", "Zr", "Al", "Zr", "Zr", "Al", "Al", "As", "As", "As", "As", "Ga", "Ga", "Ga", "As", "Al", "As", "As", "As", "In", "In", "In", "As", "In", "Ga", "Ga", "Ga", "Ga", "As", "As", "As", "As", "As", "In", "As", "In", "As", "In", "As", "In", "Ga", "As", "Ga", "As", "Ga", "As", "Ga", "As", "As", "In", "As", "In", "As", "In", "As", "In", "Ga", "As", "Ga", "As", "Ga", "As", "Ga", "As", "As", "In", "As", "In", "As", "In", "As", "In", "Ga", "As", "Ga", "As", "Ga", "As", "Ga", "As", "As", "As", "As", "As", "In", "In", "In", "In", "Ga", "Ga", "As", "As", "Ga", "Ga", "In", "As", "As", "As", "As", "As", "Zr", "Zr", "Zr", "Zr", "Zr", "Zr", "Al", "Al", "Al", "Al", "Al", "Al", "Al", "Al", "Al", "Al", "Al", "Al", "Al", "Al", "Al", "Al", "Al", "Al", "Al", "Al", "Al", "Al", "Zr", "Zr", "Zr", "Zr", "Zr", "Zr", "Al", "Al", "Al", "Al", "Al", "Al", "Al", "Al", "Al", "Al", "Al", "Al", "Zr", "Zr", "Zr", "Zr", "Zr", "Zr", "Al", "Al", "Al", "Al", "Al", "Al", "Al", "Al", "Al", "Al", "Al", "Al", "Al", "Al", "Al", "Al", "Al", "Al", "Al", "Al", "Al", "Al", "Al", "Al", "Zr", "Zr", "Zr", "Zr", "Zr", "Zr"], "cartesian_positions_angstrom": [[3.359, 1.462, -15.747], [1.283, 11.257, -15.732], [1.306, 3.432, -15.774], [5.469, 3.445, -15.727], [3.425, 5.402, -15.724], [7.522, 1.47, -15.729], [5.455, 11.308, -15.682], [1.315, 7.435, -15.698], [7.545, 5.389, -15.699], [3.395, 9.353, -15.641], [5.48, 7.393, -15.666], [7.526, 9.336, -15.62], [1.279, 1.483, -13.837], [1.356, 5.378, -13.869], [3.287, 11.386, -13.704], [5.43, 1.497, -13.729], [7.535, 11.392, -13.682], [3.393, 3.414, -13.679], [3.407, 7.358, -13.621], [5.488, 5.348, -13.609], [7.594, 7.32, -13.563], [7.549, 3.416, -13.618], [5.446, 9.407, -13.476], [1.288, 9.371, -13.445], [1.362, 3.489, -11.875], [5.58, 7.581, -11.679], [3.301, 1.3, -11.563], [1.532, 7.35, -11.527], [3.491, 5.462, -11.546], [5.164, 11.383, -11.531], [7.982, 5.471, -11.436], [7.023, 1.352, -11.524], [1.017, 11.739, -11.463], [0.204, 10.517, -9.396], [4.342, 10.45, -9.334], [4.031, 4.527, -9.332], [6.394, 8.867, -9.443], [2.214, 8.859, -9.407], [6.097, 2.85, -9.395], [8.041, 4.598, -9.136], [1.864, 3.035, -9.241], [4.192, 11.805, -7.278], [0.034, 11.798, -7.282], [4.166, 5.926, -7.263], [8.267, 6.0, -7.168], [2.089, 1.328, -7.285], [2.098, 7.284, -7.299], [6.245, 1.322, -7.277], [6.229, 7.335, -7.301], [0.0, 10.478, -5.193], [6.231, 8.88, -5.193], [0.0, 4.557, -5.193], [6.231, 2.96, -5.193], [4.154, 10.478, -5.193], [2.077, 8.88, -5.193], [4.154, 4.557, -5.193], [2.077, 2.96, -5.193], [0.0, 0.0, -3.116], [6.231, 7.283, -3.116], [0.0, 5.92, -3.116], [6.231, 1.363, -3.116], [4.154, 0.0, -3.116], [2.077, 7.283, -3.116], [4.154, 5.92, -3.116], [2.077, 1.363, -3.116], [0.0, 10.478, -1.038], [6.231, 8.88, -1.038], [0.0, 4.557, -1.038], [6.231, 2.96, -1.038], [4.154, 10.478, -1.038], [2.077, 8.88, -1.038], [4.154, 4.557, -1.038], [2.077, 2.96, -1.038], [0.0, 0.0, 1.038], [6.231, 7.283, 1.038], [0.0, 5.92, 1.038], [6.231, 1.363, 1.038], [4.154, 0.0, 1.038], [2.077, 7.283, 1.038], [4.154, 5.92, 1.038], [2.077, 1.363, 1.038], [0.0, 10.478, 3.116], [6.231, 8.88, 3.116], [0.0, 4.557, 3.116], [6.231, 2.96, 3.116], [4.154, 10.478, 3.116], [2.077, 8.88, 3.116], [4.154, 4.557, 3.116], [2.077, 2.96, 3.116], [0.0, 0.0, 5.193], [6.231, 7.283, 5.193], [0.0, 5.92, 5.193], [6.231, 1.363, 5.193], [4.154, 0.0, 5.193], [2.077, 7.283, 5.193], [4.154, 5.92, 5.193], [2.077, 1.363, 5.193], [0.022, 4.373, 7.026], [4.181, 4.468, 7.2], [4.149, 10.536, 7.29], [8.284, 10.559, 7.332], [2.048, 8.936, 7.304], [6.241, 8.918, 7.301], [2.133, 2.858, 7.338], [6.23, 2.839, 7.374], [0.036, 5.895, 8.882], [4.188, 6.03, 9.071], [2.037, 7.25, 9.308], [6.334, 7.248, 9.318], [4.093, 11.755, 9.524], [8.301, 11.713, 9.598], [2.009, 1.702, 9.832], [6.161, 1.414, 9.825], [0.068, 3.994, 10.526], [4.214, 9.564, 10.722], [8.286, 9.705, 11.434], [4.202, 5.675, 11.619], [6.108, 3.726, 11.967], [2.064, 11.443, 11.961], [2.181, 7.82, 12.041], [6.159, 7.796, 12.062], [6.229, 11.459, 12.017], [2.237, 3.877, 12.104], [4.095, 1.738, 12.338], [0.06, 1.769, 12.439], [8.313, 5.76, 12.361], [4.167, 9.648, 13.129], [6.255, 1.787, 14.309], [2.095, 1.794, 14.34], [6.28, 5.732, 14.342], [0.023, 3.777, 14.351], [4.187, 3.772, 14.364], [2.058, 5.75, 14.36], [0.012, 11.635, 14.351], [0.016, 7.709, 14.331], [1.95, 9.66, 14.435], [4.181, 7.5, 14.425], [6.384, 9.65, 14.435], [4.186, 11.778, 14.449], [2.093, 3.757, 16.488], [2.089, 11.666, 16.507], [2.089, 7.684, 16.496], [6.253, 3.756, 16.485], [6.254, 11.664, 16.506], [6.256, 7.685, 16.502], [4.177, 1.792, 16.59], [4.169, 9.68, 16.562], [4.177, 5.708, 16.602], [0.015, 1.786, 16.564], [0.019, 9.689, 16.595], [0.015, 5.726, 16.59], [0.02, 3.749, 18.618], [0.02, 11.659, 18.622], [0.016, 7.701, 18.63], [4.173, 3.753, 18.637], [4.172, 11.651, 18.614], [4.174, 7.702, 18.621], [2.095, 5.717, 18.632], [2.092, 1.791, 18.622], [2.1, 9.681, 18.624], [6.249, 5.719, 18.632], [6.252, 1.788, 18.624], [6.244, 9.683, 18.625], [0.017, 5.73, 20.66], [0.018, 1.782, 20.657], [0.019, 9.677, 20.65], [4.172, 5.733, 20.662], [4.172, 1.778, 20.655], [4.173, 9.676, 20.651], [2.094, 3.754, 20.776], [2.095, 11.652, 20.762], [2.095, 7.706, 20.768], [6.248, 3.753, 20.777], [6.251, 11.652, 20.766], [6.249, 7.706, 20.764], [2.099, 5.735, 22.89], [2.097, 1.774, 22.896], [2.102, 9.676, 22.896], [6.245, 5.736, 22.893], [6.249, 1.777, 22.897], [6.241, 9.676, 22.896], [0.018, 3.753, 22.898], [0.015, 11.644, 22.895], [0.02, 7.707, 22.892], [4.171, 3.754, 22.887], [4.174, 11.643, 22.896], [4.174, 7.713, 22.894], [0.022, 5.742, 25.015], [0.015, 1.773, 24.988], [0.017, 9.672, 24.996], [4.176, 5.739, 24.991], [4.169, 1.774, 24.982], [4.178, 9.668, 25.036], [2.106, 3.758, 25.135], [2.099, 11.63, 25.169], [2.113, 7.718, 25.189], [6.238, 3.757, 25.133], [6.235, 11.628, 25.173], [6.248, 7.713, 25.194]]}}, {"contact_face": "(001)", "contact_strains_percent": [4.6, -2.1], "area_angstrom2": 98.4, "formula": "Al74As53Ga24In24Zr30", "electron_barrier_eV": -0.09, "hole_barrier_eV": 0.61, "interface_energy_J_per_m2": 0.93, "rough_electron_barriers_at_the_semiconductors_upper_and_lower_faces_from_the_field_in_its_middle_eV": [-0.29, 0.11], "depth_of_the_deepest_atom_whose_bonding_differs_from_the_bulks_angstrom": 4.0, "k_mesh": [4, 2, 1], "largest_force_eV_per_angstrom": 0.087, "relaxation_settled": true, "thickest_mixed_layer_angstrom": 0.0, "contact_atoms": 104, "contact_atoms_over_3.6_angstrom_from_the_semiconductors": 73, "structure_from_the_learned_potential": {"lattice_angstrom": [[0.0, 5.92, 0.0], [-16.617, 0.0, 0.0], [-0.753, -2.226, 44.86]], "species": ["Al", "Al", "Al", "Al", "Al", "Al", "Al", "Al", "Al", "Al", "Al", "Al", "Al", "Al", "Al", "Zr", "Zr", "Zr", "As", "Zr", "Zr", "Zr", "As", "As", "As", "As", "As", "As", "As", "In", "In", "In", "In", "Ga", "Ga", "Ga", "Ga", "As", "As", "As", "As", "As", "In", "As", "In", "As", "In", "As", "In", "Ga", "As", "Ga", "As", "Ga", "As", "Ga", "As", "As", "In", "As", "In", "As", "In", "As", "In", "Ga", "As", "Ga", "As", "Ga", "As", "Ga", "As", "As", "In", "As", "In", "As", "In", "As", "In", "Ga", "As", "Ga", "As", "Ga", "As", "Ga", "As", "As", "As", "As", "As", "In", "In", "In", "In", "Ga", "Ga", "Ga", "Ga", "As", "As", "As", "As", "In", "As", "As", "As", "As", "In", "In", "In", "Ga", "Ga", "Ga", "Ga", "As", "As", "As", "As", "As", "Al", "Al", "Al", "Al", "Zr", "Zr", "Zr", "Zr", "Zr", "Zr", "Al", "Al", "Al", "Al", "Al", "Al", "Al", "Al", "Al", "Al", "Al", "Al", "Al", "Zr", "Zr", "Zr", "Zr", "Zr", "Zr", "Al", "Al", "Al", "Al", "Al", "Al", "Al", "Al", "Al", "Al", "Al", "Al", "Al", "Al", "Al", "Al", "Al", "Al", "Al", "Al", "Al", "Al", "Al", "Al", "Zr", "Zr", "Zr", "Zr", "Zr", "Zr", "Al", "Al", "Al", "Al", "Al", "Al", "Al", "Al", "Al", "Al", "Al", "Al", "Zr", "Zr", "Zr", "Zr", "Zr", "Zr", "Al", "Al", "Al", "Al", "Al", "Al"], "cartesian_positions_angstrom": [[-10.958, 4.288, -14.415], [-13.9, 4.289, -14.423], [-5.452, 1.498, -14.314], [-13.883, 1.569, -14.402], [-8.275, 4.474, -14.391], [-10.949, 1.546, -14.379], [-16.572, 1.441, -14.351], [-16.57, 4.468, -14.369], [-2.666, 4.403, -14.321], [-8.256, 1.528, -14.311], [-2.659, 1.416, -14.262], [-5.457, 4.408, -14.217], [-12.443, 5.847, -13.038], [-6.881, 6.028, -12.448], [-4.047, 2.864, -12.272], [-1.098, 2.996, -12.065], [-7.202, 3.174, -12.049], [-9.775, 5.715, -12.005], [-15.077, 2.732, -11.889], [-3.839, 5.749, -11.91], [-12.442, 2.904, -11.986], [-15.164, 5.742, -11.968], [-9.796, 2.686, -11.837], [-1.213, 5.961, -11.818], [-5.6, 1.5, -10.791], [-12.435, 5.724, -10.631], [-16.293, 4.576, -9.506], [-8.598, 4.707, -9.491], [-4.086, 4.702, -9.276], [-2.194, 2.856, -9.392], [-10.863, 3.156, -9.264], [-14.042, 3.093, -9.256], [-6.288, 3.335, -8.93], [-16.595, 5.856, -7.346], [-12.462, 5.912, -7.256], [-8.356, 5.939, -7.296], [-4.111, 5.986, -7.21], [-10.43, 1.377, -7.332], [-14.508, 1.331, -7.326], [-2.017, 1.359, -7.266], [-6.267, 1.365, -7.216], [-12.462, 4.557, -5.193], [-14.54, 2.96, -5.193], [-8.308, 4.557, -5.193], [-10.385, 2.96, -5.193], [-4.154, 4.557, -5.193], [-6.231, 2.96, -5.193], [-16.617, 4.557, -5.193], [-2.077, 2.96, -5.193], [-12.462, 0.0, -3.116], [-14.54, 1.363, -3.116], [-8.308, 0.0, -3.116], [-10.385, 1.363, -3.116], [-4.154, 0.0, -3.116], [-6.231, 1.363, -3.116], [-16.617, 0.0, -3.116], [-2.077, 1.363, -3.116], [-12.462, 4.557, -1.038], [-14.54, 2.96, -1.038], [-8.308, 4.557, -1.038], [-10.385, 2.96, -1.038], [-4.154, 4.557, -1.038], [-6.231, 2.96, -1.038], [-16.617, 4.557, -1.038], [-2.077, 2.96, -1.038], [-12.462, 0.0, 1.038], [-14.54, 1.363, 1.038], [-8.308, 0.0, 1.038], [-10.385, 1.363, 1.038], [-4.154, 0.0, 1.038], [-6.231, 1.363, 1.038], [-16.617, 0.0, 1.038], [-2.077, 1.363, 1.038], [-12.462, 4.557, 3.116], [-14.54, 2.96, 3.116], [-8.308, 4.557, 3.116], [-10.385, 2.96, 3.116], [-4.154, 4.557, 3.116], [-6.231, 2.96, 3.116], [-16.617, 4.557, 3.116], [-2.077, 2.96, 3.116], [-12.462, 0.0, 5.193], [-14.54, 1.363, 5.193], [-8.308, 0.0, 5.193], [-10.385, 1.363, 5.193], [-4.154, 0.0, 5.193], [-6.231, 1.363, 5.193], [-16.617, 0.0, 5.193], [-2.077, 1.363, 5.193], [-4.187, 4.547, 7.258], [-16.59, 4.547, 7.258], [-8.311, 4.538, 7.266], [-12.466, 4.538, 7.265], [-2.081, 3.0, 7.234], [-14.52, 2.932, 7.284], [-6.258, 2.932, 7.285], [-10.389, 2.944, 7.289], [-4.192, 5.973, 9.266], [-16.591, 5.975, 9.266], [-8.354, 5.872, 9.342], [-12.429, 5.873, 9.34], [-2.083, 1.337, 9.274], [-10.39, 1.307, 9.36], [-14.501, 1.358, 9.407], [-6.281, 1.358, 9.407], [-2.084, 3.016, 11.225], [-0.015, 4.623, 11.303], [-4.154, 4.618, 11.302], [-12.358, 4.466, 11.39], [-8.422, 4.473, 11.398], [-14.532, 3.034, 11.434], [-6.255, 3.031, 11.437], [-10.388, 2.699, 11.571], [-3.556, 5.279, 13.575], [-0.625, 5.278, 13.574], [-11.7, 5.088, 13.656], [-9.1, 5.095, 13.66], [-0.798, 2.169, 13.659], [-3.385, 2.166, 13.661], [-14.367, 2.157, 13.922], [-6.434, 2.151, 13.924], [-10.397, 1.42, 13.996], [-15.787, 0.628, 15.584], [-7.644, 3.765, 15.605], [-5.008, 0.627, 15.591], [-13.149, 3.76, 15.601], [-2.089, 0.605, 15.631], [-12.882, 0.802, 15.682], [-7.912, 0.804, 15.689], [-4.808, 3.617, 15.681], [-15.985, 3.62, 15.68], [-10.395, 3.58, 15.721], [-2.091, 3.608, 15.714], [-6.291, 5.159, 17.656], [-14.502, 5.159, 17.651], [-6.272, 2.164, 17.694], [-14.519, 2.164, 17.689], [-0.678, 2.124, 17.701], [-3.499, 2.125, 17.704], [-11.735, 5.151, 17.743], [-9.055, 5.15, 17.747], [-3.504, 5.139, 17.714], [-0.676, 5.138, 17.714], [-11.759, 2.236, 17.786], [-9.032, 2.238, 17.788], [-2.086, 0.684, 19.687], [-4.87, 3.66, 19.697], [-7.624, 0.702, 19.724], [-10.392, 3.683, 19.773], [-13.161, 0.7, 19.718], [-15.917, 3.659, 19.69], [-2.087, 3.646, 19.87], [-4.862, 0.7, 19.877], [-7.63, 3.668, 19.895], [-10.394, 0.719, 19.94], [-13.159, 3.667, 19.889], [-15.928, 0.699, 19.871], [-3.477, 5.136, 21.963], [-6.239, 2.19, 21.976], [-9.002, 5.157, 21.998], [-11.786, 2.189, 21.993], [-14.554, 5.145, 21.964], [-0.703, 2.177, 21.956], [-0.703, 5.134, 21.96], [-3.476, 2.179, 21.964], [-6.238, 5.146, 21.978], [-9.002, 2.192, 22.002], [-11.786, 5.157, 21.994], [-14.553, 2.184, 21.968], [-2.092, 0.701, 24.073], [-4.858, 3.668, 24.088], [-7.622, 0.71, 24.1], [-10.392, 3.669, 24.093], [-13.166, 0.704, 24.084], [-15.94, 3.661, 24.065], [-2.093, 3.659, 24.221], [-4.856, 0.707, 24.235], [-7.618, 3.668, 24.247], [-10.39, 0.708, 24.251], [-13.165, 3.662, 24.223], [-15.939, 0.7, 24.221], [-3.474, 2.182, 26.25], [-6.234, 5.153, 26.262], [-9.002, 2.196, 26.258], [-11.78, 5.131, 26.24], [-14.55, 2.191, 26.227], [-0.709, 5.139, 26.225], [-0.71, 2.181, 26.228], [-3.475, 5.149, 26.249], [-6.236, 2.19, 26.265], [-9.004, 5.141, 26.254], [-11.779, 2.195, 26.243], [-14.552, 5.125, 26.225], [-2.089, 3.674, 28.258], [-4.85, 0.71, 28.296], [-7.604, 3.685, 28.292], [-10.394, 0.687, 28.268], [-13.17, 3.655, 28.272], [-15.928, 0.691, 28.239], [-2.083, 0.711, 28.4], [-4.844, 3.67, 28.429], [-7.619, 0.724, 28.392], [-10.389, 3.659, 28.371], [-13.165, 0.695, 28.312], [-15.944, 3.657, 28.353]]}, "structure_relaxed_in_r2scan": {"lattice_angstrom": [[0.0, 5.92, 0.0], [-16.617, 0.0, 0.0], [-0.738, -2.261, 44.805]], "species": ["Al", "Al", "Al", "Al", "Al", "Al", "Al", "Al", "Al", "Al", "Al", "Al", "Al", "Al", "Al", "Zr", "Zr", "Zr", "As", "Zr", "Zr", "Zr", "As", "As", "As", "As", "As", "As", "As", "In", "In", "In", "In", "Ga", "Ga", "Ga", "Ga", "As", "As", "As", "As", "As", "In", "As", "In", "As", "In", "As", "In", "Ga", "As", "Ga", "As", "Ga", "As", "Ga", "As", "As", "In", "As", "In", "As", "In", "As", "In", "Ga", "As", "Ga", "As", "Ga", "As", "Ga", "As", "As", "In", "As", "In", "As", "In", "As", "In", "Ga", "As", "Ga", "As", "Ga", "As", "Ga", "As", "As", "As", "As", "As", "In", "In", "In", "In", "Ga", "Ga", "Ga", "Ga", "As", "As", "As", "As", "In", "As", "As", "As", "As", "In", "In", "In", "Ga", "Ga", "Ga", "Ga", "As", "As", "As", "As", "As", "Al", "Al", "Al", "Al", "Zr", "Zr", "Zr", "Zr", "Zr", "Zr", "Al", "Al", "Al", "Al", "Al", "Al", "Al", "Al", "Al", "Al", "Al", "Al", "Al", "Zr", "Zr", "Zr", "Zr", "Zr", "Zr", "Al", "Al", "Al", "Al", "Al", "Al", "Al", "Al", "Al", "Al", "Al", "Al", "Al", "Al", "Al", "Al", "Al", "Al", "Al", "Al", "Al", "Al", "Al", "Al", "Zr", "Zr", "Zr", "Zr", "Zr", "Zr", "Al", "Al", "Al", "Al", "Al", "Al", "Al", "Al", "Al", "Al", "Al", "Al", "Zr", "Zr", "Zr", "Zr", "Zr", "Zr", "Al", "Al", "Al", "Al", "Al", "Al"], "cartesian_positions_angstrom": [[-10.966, 4.332, -14.368], [-13.916, 4.343, -14.411], [-5.471, 1.517, -14.345], [-13.897, 1.611, -14.388], [-8.296, 4.506, -14.344], [-10.966, 1.59, -14.353], [-16.58, 1.459, -14.361], [-16.592, 4.511, -14.352], [-2.683, 4.428, -14.297], [-8.285, 1.56, -14.296], [-2.673, 1.423, -14.264], [-5.474, 4.435, -14.227], [-12.468, 5.894, -13.04], [-6.907, 6.053, -12.463], [-4.058, 2.834, -12.3], [-1.083, 2.972, -12.047], [-7.199, 3.194, -12.052], [-9.828, 5.723, -11.935], [-15.075, 2.613, -11.898], [-3.863, 5.725, -11.895], [-12.419, 3.0, -11.996], [-15.173, 5.687, -11.925], [-9.776, 2.665, -11.704], [-1.24, 5.942, -11.839], [-5.624, 1.492, -10.78], [-12.448, 5.81, -10.64], [-16.283, 4.491, -9.504], [-8.595, 4.758, -9.475], [-4.154, 4.687, -9.258], [-2.218, 2.898, -9.378], [-11.0, 3.43, -9.071], [-14.005, 3.016, -9.244], [-6.355, 3.322, -8.914], [-16.547, 5.845, -7.367], [-12.362, 5.73, -7.396], [-8.386, 5.989, -7.284], [-4.101, 5.996, -7.217], [-10.453, 1.416, -7.342], [-14.425, 1.257, -7.307], [-1.991, 1.356, -7.28], [-6.266, 1.362, -7.202], [-12.462, 4.557, -5.193], [-14.54, 2.96, -5.193], [-8.308, 4.557, -5.193], [-10.385, 2.96, -5.193], [-4.154, 4.557, -5.193], [-6.231, 2.96, -5.193], [-16.617, 4.557, -5.193], [-2.077, 2.96, -5.193], [-12.462, 0.0, -3.116], [-14.54, 1.363, -3.116], [-8.308, 0.0, -3.116], [-10.385, 1.363, -3.116], [-4.154, 0.0, -3.116], [-6.231, 1.363, -3.116], [-16.617, 0.0, -3.116], [-2.077, 1.363, -3.116], [-12.462, 4.557, -1.038], [-14.54, 2.96, -1.038], [-8.308, 4.557, -1.038], [-10.385, 2.96, -1.038], [-4.154, 4.557, -1.038], [-6.231, 2.96, -1.038], [-16.617, 4.557, -1.038], [-2.077, 2.96, -1.038], [-12.462, 0.0, 1.038], [-14.54, 1.363, 1.038], [-8.308, 0.0, 1.038], [-10.385, 1.363, 1.038], [-4.154, 0.0, 1.038], [-6.231, 1.363, 1.038], [-16.617, 0.0, 1.038], [-2.077, 1.363, 1.038], [-12.462, 4.557, 3.116], [-14.54, 2.96, 3.116], [-8.308, 4.557, 3.116], [-10.385, 2.96, 3.116], [-4.154, 4.557, 3.116], [-6.231, 2.96, 3.116], [-16.617, 4.557, 3.116], [-2.077, 2.96, 3.116], [-12.462, 0.0, 5.193], [-14.54, 1.363, 5.193], [-8.308, 0.0, 5.193], [-10.385, 1.363, 5.193], [-4.154, 0.0, 5.193], [-6.231, 1.363, 5.193], [-16.617, 0.0, 5.193], [-2.077, 1.363, 5.193], [-4.181, 4.554, 7.256], [-16.595, 4.554, 7.256], [-8.308, 4.539, 7.261], [-12.467, 4.54, 7.261], [-2.08, 2.994, 7.249], [-14.524, 2.934, 7.291], [-6.252, 2.934, 7.291], [-10.388, 2.944, 7.295], [-4.189, 5.974, 9.272], [-16.591, 5.974, 9.272], [-8.341, 5.853, 9.349], [-12.438, 5.854, 9.349], [-2.081, 1.346, 9.298], [-10.389, 1.281, 9.342], [-14.499, 1.354, 9.402], [-6.28, 1.353, 9.402], [-2.082, 3.032, 11.26], [-0.004, 4.625, 11.303], [-4.162, 4.623, 11.302], [-12.384, 4.438, 11.385], [-8.398, 4.438, 11.386], [-14.557, 2.986, 11.465], [-6.226, 2.986, 11.465], [-10.391, 2.692, 11.53], [-3.678, 5.306, 13.62], [-0.497, 5.303, 13.622], [-11.718, 5.057, 13.668], [-9.068, 5.056, 13.668], [-0.731, 2.136, 13.642], [-3.439, 2.134, 13.642], [-14.332, 2.152, 13.978], [-6.459, 2.152, 13.978], [-10.395, 1.413, 13.946], [-15.768, 0.644, 15.639], [-7.64, 3.774, 15.637], [-5.024, 0.64, 15.637], [-13.148, 3.773, 15.638], [-2.085, 0.685, 15.632], [-12.756, 0.813, 15.682], [-8.036, 0.817, 15.681], [-4.81, 3.637, 15.637], [-15.977, 3.642, 15.639], [-10.393, 3.562, 15.741], [-2.085, 3.684, 15.662], [-6.299, 5.176, 17.627], [-14.49, 5.177, 17.629], [-6.29, 2.166, 17.674], [-14.5, 2.167, 17.674], [-0.658, 2.152, 17.68], [-3.517, 2.148, 17.682], [-11.738, 5.109, 17.776], [-9.049, 5.109, 17.776], [-3.512, 5.155, 17.689], [-0.661, 5.156, 17.689], [-11.761, 2.243, 17.81], [-9.027, 2.244, 17.811], [-2.086, 0.699, 19.672], [-4.865, 3.668, 19.687], [-7.642, 0.697, 19.737], [-10.393, 3.672, 19.816], [-13.146, 0.697, 19.734], [-15.928, 3.672, 19.685], [-2.089, 3.656, 19.866], [-4.866, 0.709, 19.834], [-7.627, 3.662, 19.907], [-10.394, 0.712, 19.982], [-13.161, 3.662, 19.901], [-15.922, 0.71, 19.834], [-3.476, 5.144, 21.94], [-6.229, 2.186, 21.963], [-8.995, 5.146, 22.003], [-11.791, 2.189, 22.007], [-14.558, 5.155, 21.959], [-0.7, 2.189, 21.94], [-0.701, 5.144, 21.939], [-3.475, 2.188, 21.943], [-6.229, 5.153, 21.961], [-8.994, 2.19, 22.006], [-11.79, 5.146, 22.004], [-14.556, 2.186, 21.956], [-2.089, 0.706, 24.059], [-4.854, 3.671, 24.09], [-7.617, 0.708, 24.102], [-10.389, 3.669, 24.096], [-13.164, 0.707, 24.095], [-15.94, 3.667, 24.068], [-2.093, 3.671, 24.186], [-4.854, 0.711, 24.198], [-7.617, 3.671, 24.221], [-10.388, 0.705, 24.232], [-13.166, 3.668, 24.213], [-15.934, 0.708, 24.193], [-3.47, 2.184, 26.225], [-6.231, 5.15, 26.247], [-8.999, 2.193, 26.241], [-11.78, 5.141, 26.238], [-14.552, 2.191, 26.226], [-0.713, 5.148, 26.202], [-0.709, 2.191, 26.201], [-3.477, 5.152, 26.226], [-6.23, 2.189, 26.248], [-8.994, 5.147, 26.24], [-11.78, 2.195, 26.24], [-14.551, 5.144, 26.222], [-2.089, 3.672, 28.249], [-4.853, 0.707, 28.286], [-7.612, 3.678, 28.292], [-10.391, 0.698, 28.269], [-13.164, 3.666, 28.277], [-15.944, 0.704, 28.236], [-2.093, 0.709, 28.365], [-4.846, 3.659, 28.373], [-7.613, 0.722, 28.361], [-10.384, 3.67, 28.345], [-13.167, 0.706, 28.302], [-15.948, 3.666, 28.3]]}}], "notes_on_the_results": {"notes": ["in cells 1 and 2 the two interfaces together are rich in the semiconductor's anions, as the search could choose among a face's endings and add atoms; a real contact with fewer to draw on could have another barrier", "the chemical potentials given are in the middle of the range that the two crystals allow; the search could add or remove atoms at those, as if from a reservoir, and the interface energy includes what that gained; had the two crystals been their only source, with pure elements left over, the same cells would give about 1.5 J/m², or less if those elements reacted in turn", "at electron barriers under 0.17 eV the Fermi level is inside r²SCAN's own conduction band, whose electrons may hold the barrier up", "the calculated gap is 0.2 to 0.4 eV narrower than the measured one"]}, "run_times": ["structure search with the learned potential PET-MAD, 3 runs (168 to 205 atoms): 1,042 to 1,241 s each on 16 vCPUs (AMD EPYC).", "r²SCAN relaxation in our DFT code (199 atoms): 422 s on 16 vCPUs (Intel Xeon).", "r²SCAN single point in our DFT code (199 atoms): 256 s on 60 vCPUs (AMD EPYC).", "r²SCAN relaxation in our DFT code (205 atoms): 1,474 s on 60 vCPUs (AMD EPYC).", "r²SCAN single point in our DFT code (205 atoms): 176 s on 60 vCPUs (AMD EPYC)."]}